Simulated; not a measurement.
{"formula": "LaPtCu", "space_group": "P6_3/mmc", "property": "electric field gradients and quadrupole couplings", "method": {"name": "r²SCAN", "program": "dft", "known_error": "These runs use's own PAW data, which differ from the ground state's."}, "notes": ["The gradients are for atoms at rest. Vzz is the tensor's principal value of largest size. A coupling is the size of eQVzz/h, for the isotope's tabulated quadrupole moment Q (Stone, IAEA, INDC(NDS)-0833, 2021).", "Spin–orbit coupling is left out, which can move the gradients at and beside Pt. In our tests it moved some heavy elements' by next to nothing, and Bi's in Bi₂Se₃ by over half.", "We haven't compared a gradient at Pt with measurement, so the known error doesn't cover it."], "caution": "Some of these results are doubtful; see the notes after them.", "values": {"sites": {"La": {"Vzz_1e21_V_per_m2": -3.04, "asymmetry": 0.0, "isotope": "139La", "quadrupole_coupling_size_MHz": 15.2, "highest_NQR_line_MHz": 3.25}, "Pt": {"Vzz_1e21_V_per_m2": 24.1, "asymmetry": 0.0, "Vzz_axis": "along c"}, "Cu": {"Vzz_1e21_V_per_m2": 7.01, "asymmetry": 0.0, "isotope": "63Cu", "quadrupole_coupling_size_MHz": 37.3, "highest_NQR_line_MHz": 18.6}}}, "structure": {"cell": {"a": 4.379, "c": 7.78}, "sites": [["La", "2a", 0, 0, 0], ["Pt", "2c", "1/3", "2/3", 0.25], ["Cu", "2d", "1/3", "2/3", 0.75]], "relaxed_in": "r²SCAN", "starting_structure": "a calculated one from the Alexandria database"}, "ground_state": {"method": "r²SCAN", "program": "dft", "energy_above_hull_meV_per_atom": 36, "magnetic_order": "none"}, "notes_on_the_results": {"notes": ["By Löwdin's projections in the DFT code, Pt's d orbitals hold 9.14 electrons, and dxy + dx²−y² − (dxz + dyz)/2 − dz² is −0.01, with z along the axis of Vzz. These counts move charge from anions to cations, so they compare only between sites with like neighbours, and to about 0.03 electron. A positive imbalance makes Vzz more positive, but uneven p orbitals, which aren't counted, often outweigh it.", "The gradient at Pt is what is left of large parts that cancel.", "At La and Cu, a coarser mesh of k-points may change the gradient by up to a quarter, or by 0.04 × 10²¹ V/m² where it is small."]}, "run_times": {"this_property": ["r²SCAN single point with electric field gradients (6 atoms, 3,971 k-points): 75 s on 4 vCPUs (Intel Xeon).", "r²SCAN single point with electric field gradients on a coarser k-mesh as a check (6 atoms, 1,800 k-points): 36 s on 4 vCPUs (Intel Xeon).", "r²SCAN single point (6 atoms, 847 k-points): 27 s on 4 vCPUs (Intel Xeon).", "Together these used 9.2 vCPU-minutes."]}}